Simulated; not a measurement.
{"formula": "C13H20BNO2", "space_group": "P-1", "property": "relaxed structure and formation energy", "method": {"name": "r²SCAN+rVV10", "program": "dft", "known_error": "On molecular and organic crystals with hydrogen in our tests, none with a Hubbard U, it put 14 formation energies 0.1 eV per atom below their measured enthalpies, and made volumes 5% too small, on average. Its competing phases and elements may have used any of our builds. Put on one zero, their energies agreed within 0.13 meV per atom in nine of ten, but about one magnetic run in fifty ended in another state."}, "notes": ["A learned potential took the relaxation's first steps, and DFT finished it. No distortion of lower symmetry was looked for, except any that an order of spins or orbitals brings, so the crystal may be unstable against one.", "The hull is built from a list of measured and predicted phases of these elements, in the same method. Most of those were relaxed by a learned potential and then loosely by DFT, which in a few left the potential's cell as it was.", "The formation energy leaves out zero-point energy, which matters with so much hydrogen, and in our tests those of compounds rich in N–H bonds lay 0.06 to 0.19 eV per atom below their measured enthalpies.", "The cohesive energy is relative to free atoms, and not to free molecules.", "An organic compound can lie far above the hull and still keep, since its bonds change only over high barriers.", "The groups are judged by their atoms' distances, and leave out bonds to metals.", "A label such as C1 counts that element's sites, in the structure's order.", "The formation energy is relative to graphite, H₂ molecules, α-rhombohedral B, O₂ molecules and N₂ molecules.", "Our list of phases has no other structure of this formula, so none was compared.", "In a crystal of molecules, the gap in r²SCAN+rVV10 was typically 35 to 45% narrower than by G₀W₀ in our tests."], "structure": {"cell": {"a": 8.874, "b": 9.204, "c": 9.288, "alpha": 63.64, "beta": 79.23, "gamma": 60.71}, "sites": [["C", "2i", 0.0258, 0.2592, 0.1639], ["C", "2i", 0.0333, 0.9888, 0.177], ["C", "2i", 0.0904, 0.1206, 0.1108], ["C", "2i", 0.0906, 1.0031, 0.7062], ["C", "2i", 0.0975, 0.7328, 0.7191], ["C", "2i", 0.1578, 0.863, 0.6543], ["C", "2i", 0.1625, 0.5049, 0.2919], ["C", "2i", 0.2095, 0.5146, 0.4361], ["C", "2i", 0.297, 0.8497, 0.5332], ["C", "2i", 0.3102, 0.4875, 0.1762], ["C", "2i", 0.4307, 0.2341, 0.8066], ["C", "2i", 0.4432, 0.0812, 0.7721], ["C", "2i", 0.4761, 0.3173, 0.2574], ["H", "2i", 0.0719, 0.3609, 0.1144], ["H", "2i", 0.0841, 0.8801, 0.1366], ["H", "2i", 0.0413, 0.6235, 0.2297], ["H", "2i", 0.1039, 0.5279, 0.5198], ["H", "2i", 0.1372, 0.1048, 0.6556], ["H", "2i", 0.148, 0.6248, 0.6775], ["H", "2i", 0.1424, 0.3841, 0.3332], ["H", "2i", 0.1851, 0.1154, 0.0183], ["H", "2i", 0.2243, 0.6386, 0.3941], ["H", "2i", 0.261, 0.8436, 0.4307], ["H", "2i", 0.2812, 0.4806, 0.0704], ["H", "2i", 0.3216, 0.9672, 0.4904], ["H", "2i", 0.3306, 0.6087, 0.1309], ["H", "2i", 0.3044, 0.2997, 0.8553], ["H", "2i", 0.3704, 0.0114, 0.8547], ["H", "2i", 0.4208, 0.0218, 0.2199], ["H", "2i", 0.4197, 0.699, 0.8273], ["H", "2i", 0.4469, 0.5688, 0.6388], ["H", "2i", 0.4574, 0.1954, 0.3052], ["H", "2i", 0.4673, 0.8125, 0.1094], ["B", "2i", 0.3838, 0.3403, 0.5314], ["O", "2i", 0.3717, 0.1697, 0.6142], ["O", "2i", 0.4481, 0.3599, 0.6542], ["N", "2i", 0.465, 0.6828, 0.6024]], "relaxed_in": "r²SCAN+rVV10", "before_relaxation": {"source": "a measured one from the Crystallography Open Database", "space_group": "P-1", "cell": {"a": 9.155, "b": 9.369, "c": 9.411, "alpha": 63.31, "beta": 78.81, "gamma": 61.1}, "sites": [["C", "2i", 0.0144, 0.2611, 0.1671], ["C", "2i", 0.0199, 0.9962, 0.1838], ["C", "2i", 0.0762, 0.1248, 0.1177], ["C", "2i", 0.101, 0.9942, 0.7011], ["C", "2i", 0.1066, 0.7289, 0.7181], ["C", "2i", 0.1667, 0.8554, 0.6526], ["C", "2i", 0.1745, 0.4897, 0.2993], ["C", "2i", 0.2174, 0.5029, 0.4404], ["C", "2i", 0.3021, 0.8422, 0.5315], ["C", "2i", 0.3175, 0.4759, 0.1838], ["C", "2i", 0.4415, 0.2311, 0.8046], ["C", "2i", 0.4465, 0.0836, 0.775], ["C", "2i", 0.4791, 0.313, 0.2628], ["H", "2i", 0.054, 0.353, 0.122], ["H", "2i", 0.066, 0.898, 0.148], ["H", "2i", 0.07, 0.595, 0.244], ["H", "2i", 0.127, 0.51, 0.517], ["H", "2i", 0.138, 0.085, 0.657], ["H", "2i", 0.153, 0.63, 0.687], ["H", "2i", 0.158, 0.381, 0.339], ["H", "2i", 0.159, 0.117, 0.038], ["H", "2i", 0.223, 0.618, 0.4], ["H", "2i", 0.272, 0.829, 0.438], ["H", "2i", 0.294, 0.463, 0.095], ["H", "2i", 0.32, 0.955, 0.488], ["H", "2i", 0.33, 0.587, 0.143], ["H", "2i", 0.336, 0.286, 0.86], ["H", "2i", 0.386, 0.022, 0.849], ["H", "2i", 0.429, 0.018, 0.217], ["H", "2i", 0.43, 0.7, 0.813], ["H", "2i", 0.451, 0.58, 0.636], ["H", "2i", 0.466, 0.196, 0.309], ["H", "2i", 0.467, 0.805, 0.125], ["B", "2i", 0.3863, 0.3372, 0.535], ["O", "2i", 0.3794, 0.1669, 0.6186], ["O", "2i", 0.4455, 0.3625, 0.6526], ["N", "2i", 0.4666, 0.6828, 0.5997]]}}, "values": {"formation_energy_eV_per_atom": -0.256, "energy_above_hull_meV_per_atom": 149, "cohesive_energy_eV_per_atom": 4.68, "band_gap_eV": 4.01, "gap_is_direct": false, "least_direct_gap_eV": 4.03, "density_g_per_cm3": 1.31, "volume_Å3_per_atom": 8.0, "magnetic_order": "none", "covalent_groups_of_non_metals_per_formula_unit": {"C13H20BNO2": 1}, "dimensions_of_bonding": 0, "is_polar": false, "nearest_neighbours_Å": {"H–N": 1.04, "C–H": 1.08, "C–C": 1.39, "C–O": 1.41, "B–O": 1.46}, "neighbours": {"C1, C2, C3, C4 and C5": "1 H at 1.08 to 1.09 Å and 2 C at 1.39 to 1.40 Å (C–C–C 120°)", "C6": "3 C (1 at 1.39, 1 at 1.40 and 1 at 1.50 Å)", "C7 and C10": "2 H at 1.10 Å (106° apart) and 2 C at 1.52 to 1.53 Å (C–C–C 109 to 111°)", "C8": "2 H at 1.09 and 1.10 Å (107° apart), 1 C at 1.53 Å and 1 B at 1.60 Å (C–C–B 113°)", "C9 and C13": "2 H at 1.09 Å (108 to 109° apart), 1 N at 1.49 Å and 1 C at 1.50 to 1.52 Å (N–C–C 112 to 113°)", "C11 and C12": "2 H at 1.09 to 1.10 Å (108° apart), 1 O at 1.41 to 1.42 Å and 1 C at 1.53 Å (O–C–C 104 to 105°)", "H1, H2, H3, H4, H5, H6, H7, H8, H9, H10, H11, H12, H13, H14, H15, H16, H17, H19 and H20": "1 C at 1.08 to 1.10 Å", "H18": "1 N at 1.04 Å, facing 1 O at 1.86 Å (N–H···O 164°)", "B": "2 O at 1.46 and 1.48 Å, 1 C at 1.60 Å and 1 N at 1.65 Å", "O1 and O2": "1 C at 1.41 to 1.42 Å and 1 B at 1.46 to 1.48 Å (C–O–B 107 to 109°)", "N": "1 H at 1.04 Å, 2 C at 1.49 Å and 1 B at 1.65 Å"}, "lowest_mixture_of_other_formulas": [{"formula": "CH4", "space_group": "I-43m", "share_of_atoms": 0.54, "formation_energy_eV_per_atom": -0.258, "structure_is_from": "the Materials Project"}, {"formula": "C", "share_of_atoms": 0.243}, {"formula": "NH4B3O5", "space_group": "C2/c", "share_of_atoms": 0.117, "formation_energy_eV_per_atom": -1.793, "structure_is_from": "the Materials Project"}, {"formula": "NH3·H2O", "space_group": "Pbca", "share_of_atoms": 0.063, "formation_energy_eV_per_atom": -0.675}, {"formula": "NH3", "space_group": "P2_13", "share_of_atoms": 0.036, "formation_energy_eV_per_atom": -0.365, "structure_is_from": "the Materials Project"}], "energy_above_that_mixture_meV_per_atom": 149}, "measured": ["Measured at 193 K: a = 9.155 Å, b = 9.369 Å, c = 9.411 Å, α = 63.31°, β = 78.81° and γ = 61.10° (Harlow et al., Organometallics, 2013; COD 4081861). The relaxed volume is 6.1% smaller. In the measured cell, the relaxed fractional coordinates put every atom but H within 0.13 Å of its measured place, and every H within 0.28 Å. A measured place of H is often rough, above all where it was found with X-rays, which hardly see H and put it too near the atom that it is bonded to."], "notes_on_the_results": {"notes": ["Its volume ends 6% smaller than in the measured structure from which it began. The calculation leaves out thermal and zero-point expansion.", "The strongest bonds, judged by their lengths, form separate C₁₃H₂₀BO₂N groups, and the shortest contact between those is H–O at 1.86 Å. Between atoms other than H it is O–N at 2.87 Å.", "No moments survive from a start with parallel spins.", "The band gap is indirect, from the zone-boundary point k = (0, 0.5, 0.5) to a point near k = (−0.23, 0.18, 0.52). At their nearest, the two edges' k-points lie 0.26 Å⁻¹ apart. The least direct gap lies at the zone-boundary point k = (0, 0.5, 0.5). Here k is in the reciprocal axes of the conventional cell."]}, "run_times": {"relaxation_and_ground_state": ["The learned potential PET-MAD, first guess at the structure, which DFT may not use (74 atoms): 40 s on 4 vCPUs (Intel Xeon).", "r²SCAN+rVV10 single point (74 atoms, 3×3×3 k-mesh, spin-polarised): 16 s on 16 vCPUs (AMD EPYC).", "r²SCAN+rVV10 relaxation, 2 runs (74 atoms): 24 s (64 k-points, 2 steps) and 44 s (3×3×3 k-mesh, 14 steps) on 16 vCPUs (AMD EPYC).", "r²SCAN+rVV10 single point with band energies, 3 runs (74 atoms, 3×3×3 k-mesh): from 16 s (bands at 30 k-points) to 36 s (bands at 106 k-points) on 16 vCPUs (AMD EPYC), summing to 75 s.", "Together these used 45 vCPU-minutes."]}}